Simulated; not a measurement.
{"formula": "Ag6Au2Al", "space_group": "C2/m", "property": "relaxed structure and formation energy", "method": {"name": "r²SCAN", "program": "dft", "known_error": "On alloys and other crystals with few anions or none in our tests, it missed measured formation enthalpies by 0.05 eV per atom and volumes by 1.5% on average. Its competing phases and elements may have used any of our builds. Put on one zero, their energies agreed within 0.13 meV per atom in nine of ten, but about one magnetic run in fifty ended in another state."}, "notes": ["A learned potential took the relaxation's first steps, and DFT finished it. No distortion of lower symmetry was looked for, except any that an order of spins or orbitals brings, so the crystal may be unstable against one.", "The values with spin–orbit coupling rest on a further run, with no atom moved. All the others leave it out.", "The hull is built from a list of measured and predicted phases of these elements, in the same method. Most of those were relaxed by a learned potential and then loosely by DFT, which in a few left the potential's cell as it was.", "In our tests the cohesive energies of 22 transition metals missed by 0.4 eV per atom on average, and a compound carries its elements' errors in proportion.", "The states at the Fermi level are averaged over about 0.1 eV.", "A label such as Ag1 counts that element's sites, in the structure's order.", "The formation energy is relative to fcc Ag, fcc Au and fcc Al.", "Our list of phases has no other structure of this formula, so none was compared."], "structure": {"cell": {"a": 7.448, "b": 14.285, "c": 2.952, "beta": 99.51}, "sites": [["Ag", "4i", 0.3294, 0, 0.1724], ["Ag", "8j", 0.1611, 0.3295, 0.3151], ["Au", "4g", 0, 0.1497, 0], ["Al", "2c", 0, 0, 0.5]], "relaxed_in": "r²SCAN", "before_relaxation": {"source": "a calculated one from the Alexandria database", "space_group": "C2/m", "cell": {"a": 7.521, "b": 14.517, "c": 2.984, "beta": 101.02}, "sites": [["Ag", "4i", 0.3281, 0, 0.1726], ["Ag", "8j", 0.1621, 0.3298, 0.3171], ["Au", "4g", 0, 0.1488, 0], ["Al", "2c", 0, 0, 0.5]]}}, "values": {"formation_energy_eV_per_atom": -0.066, "energy_above_hull_meV_per_atom": 55, "cohesive_energy_eV_per_atom": 3.14, "band_gap_eV": 0.0, "states_at_fermi_level_per_eV_per_atom": 0.26, "unenhanced_sommerfeld_coefficient_mJ_per_K2_per_mol_of_atoms": 0.62, "density_g_per_cm3": 11.45, "volume_Å3_per_atom": 17.21, "magnetic_order": "none", "formation_energy_with_spin_orbit_eV_per_atom": -0.07, "band_gap_with_spin_orbit_eV": 0.0, "states_at_fermi_level_with_spin_orbit_per_eV_per_atom": 0.26, "dimensions_of_bonding": 3, "is_polar": false, "nearest_neighbours_Å": {"Au–Al": 2.6, "Ag–Ag": 2.76, "Ag–Al": 2.78}, "neighbours": {"Ag1": "2 Al at 2.78 and 2.89 Å, 8 Ag at 2.84 to 2.95 Å and 2 Au at 3.23 Å", "Ag2": "8 Ag (7 at 2.76 to 2.95 and 1 at 3.34 Å) and 3 Au (1 at 2.85, 1 at 2.92 and 1 at 2.98 Å)", "Au": "2 Al at 2.60 Å, 8 Ag at 2.85 to 3.23 Å and 2 Au at 2.95 Å", "Al": "4 Au at 2.60 Å, 4 Ag (2 at 2.78 and 2 at 2.89 Å) and 2 Al at 2.95 Å"}, "lowest_mixture_of_other_formulas": [{"formula": "Ag3Au", "space_group": "Pm-3m", "share_of_atoms": 0.533, "formation_energy_eV_per_atom": -0.059, "structure_is_from": "the Materials Project"}, {"formula": "Ag8Au", "space_group": "I4/mmm", "share_of_atoms": 0.3, "formation_energy_eV_per_atom": -0.03, "structure_is_from": "Alexandria"}, {"formula": "AuAl2", "space_group": "Fm-3m", "share_of_atoms": 0.167, "formation_energy_eV_per_atom": -0.483, "structure_is_from": "the Materials Project"}], "energy_above_that_mixture_meV_per_atom": 55}, "notes_on_the_results": {"notes": ["No lower state came from starting with parallel spins."]}, "run_times": {"relaxation_and_ground_state": ["The learned potential PET-MAD, first guess at the structure, which DFT may not use (9 atoms): 17 s on 4 vCPUs (Intel Xeon).", "r²SCAN single point, 2 runs (9 atoms): 20 s (240 k-points, light settings) and 22 s (63 k-points, spin-polarised) on 4 vCPUs (Intel Xeon).", "r²SCAN single point, 3 runs (9 atoms): from 7 s to 14 s (both of those: 240 k-points, spin-polarised, light settings) on 16 vCPUs, summing to 31 s.", "r²SCAN relaxation, 2 runs (9 atoms): 16 s (240 k-points, 6 steps) and 19 s (648 k-points, 5 steps) on 16 vCPUs.", "r²SCAN single point with band energies (9 atoms, 320 k-points, bands at 438 k-points): 13 s on 16 vCPUs (AMD EPYC).", "r²SCAN single point with density of states (9 atoms, 120 k-points, 960-point k-mesh for the density of states): 12 s on 16 vCPUs (AMD EPYC).", "r²SCAN+SOC single point with density of states (9 atoms, 120 k-points, 960-point k-mesh for the density of states): 29 s on 16 vCPUs (AMD EPYC).", "Together these used 36 vCPU-minutes."]}}